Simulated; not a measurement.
{"formula": "ZrCo5B2", "space_group": "Immm", "property": "relaxed structure and formation energy", "method": {"name": "r²SCAN", "program": "dft", "known_error": "On magnetic metals in our tests, it missed measured formation enthalpies by 0.08 eV per atom and volumes by 2% on average. Its competing phases and elements may have used any of our builds. Put on one zero, their energies agreed within 0.13 meV per atom in nine of ten, but about one magnetic run in fifty ended in another state."}, "notes": ["A learned potential took the relaxation's first steps, and DFT finished it. No distortion of lower symmetry was looked for, except any that an order of spins or orbitals brings, so the crystal may be unstable against one.", "The hull is built from a list of measured and predicted phases of these elements, in the same method. Most of those were relaxed by a learned potential and then loosely by DFT, which in a few left the potential's cell as it was.", "In our tests the cohesive energies of 22 transition metals missed by 0.4 eV per atom on average, and a compound carries its elements' errors in proportion.", "The states at the Fermi level are averaged over about 0.1 eV.", "A label such as Co1 counts that element's sites, in the structure's order.", "The formation energy is relative to ω-Zr (lower in r²SCAN than its usual form), ferromagnetic fcc Co (lower in r²SCAN than its usual form) and α-rhombohedral B.", "Our list of phases has no other structure of this formula, so none was compared.", "r²SCAN puts the magnetic metals Cr, Fe and Co too low in energy beside many of their compounds, so one that has been made can seem unstable, most of all where that element is among its competing phases. In our tests, the formation energies of CoSb, Co₂P, Zr₂Co, HfCo₂, FeGe, FeSi and Cr₃Si lay about 0.1 to 0.2 eV per atom above measured ones, but those of Pt's alloys with Cr or Fe (CrPt₃, FePt, FePt₃ and Fe₃Pt) lay about as far below.", "r²SCAN can give a metal moments that are too large, or that the real one lacks, and can choose the wrong order."], "values": {"formation_energy_eV_per_atom": -0.242, "energy_above_hull_meV_per_atom": 157, "cohesive_energy_eV_per_atom": 5.46, "band_gap_eV": 0.0, "states_at_fermi_level_per_eV_per_atom": 0.59, "unenhanced_sommerfeld_coefficient_mJ_per_K2_per_mol_of_atoms": 1.38, "density_g_per_cm3": 7.98, "volume_Å3_per_atom": 10.59, "magnetic_order": "ferromagnetic", "kind_of_order_is_decided_in_this_method": true, "net_moment_μB_per_formula_unit": 5.97, "dimensions_of_bonding": 3, "is_polar": false, "nearest_neighbours_Å": {"Co–B": 2.08, "Zr–B": 2.62}, "neighbours": {"Zr": "4 B at 2.62 Å, 14 Co (8 at 2.85, 4 at 3.12 and 2 at 3.20 Å) and 2 Zr at 3.19 Å", "Co1": "2 B at 2.08 Å (180° apart), 8 Co at 2.38 Å and 2 Zr at 3.20 Å [2 more Co at 3.19 Å]", "Co2": "3 B (1 at 2.13 and 2 at 2.16 Å), 6 Co (4 at 2.38, 1 at 2.43 and 1 at 2.56 Å) and 3 Zr (2 at 2.85 and 1 at 3.12 Å)", "B": "7 Co (1 at 2.08, 2 at 2.13 and 4 at 2.16 Å) and 2 Zr at 2.62 Å"}, "lowest_mixture_of_other_formulas": [{"formula": "Co", "share_of_atoms": 0.625}, {"formula": "ZrB2", "space_group": "P6/mmm", "share_of_atoms": 0.375, "formation_energy_eV_per_atom": -1.063, "structure_is_from": "the Materials Project"}], "energy_above_that_mixture_meV_per_atom": 157}, "structure": {"cell": {"a": 3.191, "b": 6.398, "c": 8.303}, "sites": [["Zr", "2a", 0, 0, 0], ["Co", "2d", 0.5, 0, 0.5], ["Co", "8l", 0, 0.1903, 0.3457], ["B", "4j", 0.5, 0, 0.2496]], "relaxed_in": "r²SCAN", "before_relaxation": {"source": "a calculated one from the Alexandria database", "space_group": "Immm", "cell": {"a": 3.381, "b": 6.149, "c": 8.149}, "sites": [["Zr", "2a", 0, 0, 0], ["Co", "2d", 0.5, 0, 0.5], ["Co", "8l", 0, 0.1915, 0.3465], ["B", "4j", 0.5, 0, 0.2529]]}}, "run_times": {"relaxation_and_ground_state": ["The learned potential PET-OMat, first guess at the structure, which DFT may not use (8 atoms): 10 s on 4 vCPUs (AMD EPYC).", "r²SCAN single point, 7 runs (8 atoms): from 15 s (135 k-points, spin-polarised) to 35 s (432 k-points, spin-polarised, light settings) on 4 vCPUs (Intel Xeon), summing to 2.9 min.", "r²SCAN single point, 10 runs (spin-polarised): from 8 s (16 atoms, 216 k-points, light settings) to 30 s (8 atoms, 1,152 k-points) on 16 vCPUs, summing to 3.1 min.", "r²SCAN relaxation, 4 runs (spin-polarised): from 36 s (8 atoms, 576 k-points, 8 steps) to 64 s (32 atoms, 120 k-points, 7 steps) on 16 vCPUs (Intel Xeon), summing to 3.2 min.", "r²SCAN single point with band energies (8 atoms, 1,152 k-points, bands at 485 k-points, spin-polarised): 24 s on 16 vCPUs (AMD EPYC).", "Together these used 2.0 vCPU-hours."]}}